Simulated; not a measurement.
{"formula": "W3Ir5", "space_group": "Cmmm", "property": "plasma frequency and Fermi velocity", "method": {"name": "r²SCAN", "program": "The DFT code and BoltzTraP2 26.3.1", "known_error": "In our tests on 28 metals, its plasma frequencies missed the measured ones by 13% in the median and were mostly too high, most of all in the magnets Fe and FeSn, at 1.7 and 2.6 times the measured."}, "notes": ["BoltzTraP2 interpolated the bands from 723 irreducible k-points. The sums over the Fermi surface are at 300 K, without spin–orbit coupling. The plasma frequency is Drude's, unscreened. All electrons are taken to have one mean free path λ, which isn't calculated. Correlations that make electrons heavier are left out."], "structure": {"cell": {"a": 7.768, "b": 7.794, "c": 3.886}, "sites": [["W", "2a", 0, 0, 0], ["W", "4h", 0.2514, 0, 0.5], ["Ir", "2b", 0.5, 0, 0], ["Ir", "4e", 0.25, 0.25, 0], ["Ir", "4j", 0, 0.247, 0.5]], "relaxed_in": "r²SCAN", "starting_structure": "a calculated one from the Alexandria database"}, "values": {"plasma_frequency_eV": 4.91, "rms_fermi_velocity_1e5_m_per_s": 4.86, "resistivity_times_mean_free_path_1e-16_ohm_m2": 10.7, "lowest_plasma_frequency_eV": 4.8, "highest_plasma_frequency_eV": 4.99, "resistivity_times_mean_free_path_along_best_axis_1e-16_ohm_m2": 10.5, "resistivity_times_mean_free_path_along_worst_axis_1e-16_ohm_m2": 11.0}, "ground_state": {"method": "r²SCAN", "program": "dft", "energy_above_hull_meV_per_atom": 88, "magnetic_order": "none"}, "notes_on_the_results": {"notes": ["The plasma frequency is 4.99 eV along a, 4.94 along c and 4.80 along b, with a root mean square of 4.91. On their own k-mesh, these sums have 0.57 states per eV and atom at the Fermi level.", "The resistivity times λ is 10.5 × 10⁻¹⁶ Ω m² along c, 10.8 along b and 11.0 along a, with a harmonic mean of 10.7."]}, "run_times": {"this_property": ["r²SCAN single point with band energies (8 atoms, 350 k-points, bands at 111 k-points): 31 s on 4 vCPUs (Intel Xeon).", "r²SCAN single point with band energies, 4 runs (8 atoms, 350 k-points): from 6 s (bands at 283 k-points) to 20 s (bands at 320 k-points) on 16 vCPUs, summing to 45 s.", "BoltzTraP2, band interpolation and Boltzmann transport, 3 runs (8 atoms, 11 bands): from 8 s (111 irreducible k-points) to 16 s (723 irreducible k-points) on 4 vCPUs (AMD EPYC), summing to 36 s.", "Together these used 16 vCPU-minutes."]}}